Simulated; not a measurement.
{"formula": "ScZrSn", "space_group": "P4/nmm", "property": "Bader charges", "method": {"name": "r²SCAN, with Bader's analysis of the density", "program": "our DFT code", "known_error": "In our tests on over 100 crystals, our DFT code's and VASP's mean charges of an element differed by 0.01 e in the median, and by about 0.3 e at most, in perchlorates, where our DFT code's match a calculation with all the electrons."}, "notes": ["A Bader charge is not an oxidation state: in a salt it's usually smaller, and in an alloy it also counts how the atoms share the space.", "Our own script averages the atoms' charges, and gives any maximum of the density on a bond between two like atoms of a non-metal or metalloid to those atoms.", "Electrons between the atoms, as in an electride, count as an atom's unless the density has a maximum there.", "The values leave out spin–orbit coupling."], "structure": {"origin_choice": 2, "cell": {"a": 4.254, "c": 7.888}, "sites": [["Sc", "2c", 0.25, 0.25, 0.336], ["Zr", "2a", 0.75, 0.25, 0], ["Sn", "2c", 0.25, 0.25, 0.7175]], "relaxed_in": "r²SCAN", "starting_structure": "a calculated one from the Alexandria database"}, "values": {"mean_charges_e": {"Sc": 1.46, "Zr": 0.5, "Sn": -1.97}, "mean_basin_volumes_Å3": {"Sc": 13.5, "Zr": 20.3, "Sn": 37.6}}, "ground_state": {"method": "r²SCAN", "program": "our DFT code", "energy_above_hull_meV_per_atom": 1, "magnetic_order": "none"}, "run_times": {"this_property": ["Our DFT code, r²SCAN single point with Bader charges (6 atoms, 640 k-points): 15 s on 4 vCPUs (AMD EPYC)."]}}